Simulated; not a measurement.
{"series": "dissociative adsorption, as the site's atoms change (reaction: PH₃(g) → PH₂* + H*; crystal: Si; face: (001)-2×1 with rebonded SB steps; cover of the other sites: H; site: two neighbouring rebonded atoms at a step's foot)", "what_changes": "the site's atoms", "about": "These values are gathered from the members' own records, and the series may have further members that aren't given here. A pair of members is compared in the methods that have both. The methods disagree on it if two put it in opposite orders, each by more than any stated margin, and it's otherwise too close to tell if one is within that margin. Signs are counted likewise. A percentage is null where the mean size is within the margin. Agreement between methods doesn't show that they're right.", "quantities": [{"quantity": "the barrier from the lowest earlier minimum on the surface to the saddle, in eV", "methods_and_checks": ["Plane-wave PAW DFT on slabs in the DFT code, with no zero-point terms. A learned potential proposed the structures, r²SCAN+rVV10 converged them, and any other method is a single point on those. This sort of step missed our check against measurements. Against 3 measured activation energies of hydrides' and HCl's sticking on Si(001) and Ge(001), with zero-point terms added and the lowest of our mechanisms for each, r²SCAN+rVV10 was off by 0.33 eV on average (98% of their mean size), and too low in each. On the same structures the error was 0.26 eV (77%) in HSE06-D3(BJ), 0.21 eV (62%) in rev-vdW-DF2, 0.19 eV (57%) in RPBE. An apparent activation energy of sticking is only a rough measure of the saddle's energy from the gas. RPBE has no dispersion term, so can put a state that dispersion binds, as it does a large adsorbed molecule, far too high. The methods' agreement is therefore also counted without it."], "members": [{"member": "at two neighbouring rebonded atoms at a step's foot (bare Ge and bare Ge)", "r²SCAN+rVV10": 0.21, "HSE06-D3(BJ)": 0.26, "rev-vdW-DF2": 0.28, "RPBE": 0.29}, {"member": "at two neighbouring rebonded atoms at a step's foot (bare Si and bare Ge)", "r²SCAN+rVV10": 0.16, "HSE06-D3(BJ)": 0.21, "rev-vdW-DF2": 0.21, "RPBE": 0.22}, {"member": "at two neighbouring rebonded atoms at a step's foot (bare Si and bare Si)", "r²SCAN+rVV10": 0.04, "HSE06-D3(BJ)": 0.06, "rev-vdW-DF2": 0.06, "RPBE": 0.06}], "agreement": {"margin": 0.03, "all methods but RPBE": {"on_each_member's_sign": {"agree": 3, "disagree": 0}, "on_each_pair's_order": {"agree": 3, "disagree": 0}}, "all methods": {"on_each_member's_sign": {"agree": 3, "disagree": 0}, "on_each_pair's_order": {"agree": 3, "disagree": 0}}, "HSE06-D3(BJ) against r²SCAN+rVV10": {"on_each_member's_sign": {"agree": 3, "disagree": 0}, "on_each_pair's_order": {"agree": 3, "disagree": 0}, "mean_difference": 0.04, "mean_absolute_difference_as_percent_of_the_mean_size": 29.3, "mean_absolute_difference_in_changes_between_members_as_percent_of_their_mean_size": 17.6}, "rev-vdW-DF2 against r²SCAN+rVV10": {"on_each_member's_sign": {"agree": 3, "disagree": 0}, "on_each_pair's_order": {"agree": 3, "disagree": 0}, "mean_difference": 0.0467, "mean_absolute_difference_as_percent_of_the_mean_size": 34.1, "mean_absolute_difference_in_changes_between_members_as_percent_of_their_mean_size": 29.4}, "RPBE against r²SCAN+rVV10": {"on_each_member's_sign": {"agree": 3, "disagree": 0}, "on_each_pair's_order": {"agree": 3, "disagree": 0}, "mean_difference": 0.0533, "mean_absolute_difference_as_percent_of_the_mean_size": 39.0, "mean_absolute_difference_in_changes_between_members_as_percent_of_their_mean_size": 35.3}}}, {"quantity": "the largest rise on the whole way from the reactants to the products, any desorption included, in eV", "methods_and_checks": ["Plane-wave PAW DFT on slabs in the DFT code, with no zero-point terms. A learned potential proposed the structures, r²SCAN+rVV10 converged them, and any other method is a single point on those. This sort of step missed our check against measurements. Against 3 measured activation energies of hydrides' and HCl's sticking on Si(001) and Ge(001), with zero-point terms added and the lowest of our mechanisms for each, r²SCAN+rVV10 was off by 0.33 eV on average (98% of their mean size), and too low in each. On the same structures the error was 0.26 eV (77%) in HSE06-D3(BJ), 0.21 eV (62%) in rev-vdW-DF2, 0.19 eV (57%) in RPBE. An apparent activation energy of sticking is only a rough measure of the saddle's energy from the gas. RPBE has no dispersion term, so can put a state that dispersion binds, as it does a large adsorbed molecule, far too high. The methods' agreement is therefore also counted without it."], "members": [{"member": "at two neighbouring rebonded atoms at a step's foot (bare Ge and bare Ge)", "r²SCAN+rVV10": 0.21, "HSE06-D3(BJ)": 0.26, "rev-vdW-DF2": 0.28, "RPBE": 0.29}, {"member": "at two neighbouring rebonded atoms at a step's foot (bare Si and bare Ge)", "r²SCAN+rVV10": 0.16, "HSE06-D3(BJ)": 0.21, "rev-vdW-DF2": 0.21, "RPBE": 0.22}, {"member": "at two neighbouring rebonded atoms at a step's foot (bare Si and bare Si)", "r²SCAN+rVV10": 0.04, "HSE06-D3(BJ)": 0.06, "rev-vdW-DF2": 0.06, "RPBE": 0.06}], "agreement": {"margin": 0.03, "all methods but RPBE": {"on_each_member's_sign": {"agree": 3, "disagree": 0}, "on_each_pair's_order": {"agree": 3, "disagree": 0}}, "all methods": {"on_each_member's_sign": {"agree": 3, "disagree": 0}, "on_each_pair's_order": {"agree": 3, "disagree": 0}}, "HSE06-D3(BJ) against r²SCAN+rVV10": {"on_each_member's_sign": {"agree": 3, "disagree": 0}, "on_each_pair's_order": {"agree": 3, "disagree": 0}, "mean_difference": 0.04, "mean_absolute_difference_as_percent_of_the_mean_size": 29.3, "mean_absolute_difference_in_changes_between_members_as_percent_of_their_mean_size": 17.6}, "rev-vdW-DF2 against r²SCAN+rVV10": {"on_each_member's_sign": {"agree": 3, "disagree": 0}, "on_each_pair's_order": {"agree": 3, "disagree": 0}, "mean_difference": 0.0467, "mean_absolute_difference_as_percent_of_the_mean_size": 34.1, "mean_absolute_difference_in_changes_between_members_as_percent_of_their_mean_size": 29.4}, "RPBE against r²SCAN+rVV10": {"on_each_member's_sign": {"agree": 3, "disagree": 0}, "on_each_pair's_order": {"agree": 3, "disagree": 0}, "mean_difference": 0.0533, "mean_absolute_difference_as_percent_of_the_mean_size": 39.0, "mean_absolute_difference_in_changes_between_members_as_percent_of_their_mean_size": 35.3}}}, {"quantity": "the saddle's energy from the gas, in eV", "methods_and_checks": ["Plane-wave PAW DFT on slabs in the DFT code, with no zero-point terms. A learned potential proposed the structures, r²SCAN+rVV10 converged them, and any other method is a single point on those. This sort of step missed our check against measurements. Against 3 measured activation energies of hydrides' and HCl's sticking on Si(001) and Ge(001), with zero-point terms added and the lowest of our mechanisms for each, r²SCAN+rVV10 was off by 0.33 eV on average (98% of their mean size), and too low in each. On the same structures the error was 0.26 eV (77%) in HSE06-D3(BJ), 0.21 eV (62%) in rev-vdW-DF2, 0.19 eV (57%) in RPBE. An apparent activation energy of sticking is only a rough measure of the saddle's energy from the gas. RPBE has no dispersion term, so can put a state that dispersion binds, as it does a large adsorbed molecule, far too high. The methods' agreement is therefore also counted without it."], "members": [{"member": "at two neighbouring rebonded atoms at a step's foot (bare Ge and bare Ge)", "r²SCAN+rVV10": -0.73, "HSE06-D3(BJ)": -0.84, "rev-vdW-DF2": -0.72, "RPBE": -0.29}, {"member": "at two neighbouring rebonded atoms at a step's foot (bare Si and bare Ge)", "r²SCAN+rVV10": -1.0, "HSE06-D3(BJ)": -1.1, "rev-vdW-DF2": -1.03, "RPBE": -0.6}, {"member": "at two neighbouring rebonded atoms at a step's foot (bare Si and bare Si)", "r²SCAN+rVV10": -0.92, "HSE06-D3(BJ)": -1.07, "rev-vdW-DF2": -1.0, "RPBE": -0.57}], "agreement": {"margin": 0.03, "all methods but RPBE": {"on_each_member's_sign": {"agree": 3, "disagree": 0}, "on_each_pair's_order": {"agree": 2, "disagree": 0, "too_close_to_tell": 1}}, "all methods": {"on_each_member's_sign": {"agree": 3, "disagree": 0}, "on_each_pair's_order": {"agree": 2, "disagree": 0, "too_close_to_tell": 1}}, "HSE06-D3(BJ) against r²SCAN+rVV10": {"on_each_member's_sign": {"agree": 3, "disagree": 0}, "on_each_pair's_order": {"agree": 2, "disagree": 0, "too_close_to_tell": 1}, "mean_difference": -0.12, "mean_absolute_difference_as_percent_of_the_mean_size": 13.6, "mean_absolute_difference_in_changes_between_members_as_percent_of_their_mean_size": 18.5}, "rev-vdW-DF2 against r²SCAN+rVV10": {"on_each_member's_sign": {"agree": 3, "disagree": 0}, "on_each_pair's_order": {"agree": 2, "disagree": 0, "too_close_to_tell": 1}, "mean_difference": -0.0333, "mean_absolute_difference_as_percent_of_the_mean_size": 4.5, "mean_absolute_difference_in_changes_between_members_as_percent_of_their_mean_size": 33.3}, "RPBE against r²SCAN+rVV10": {"on_each_member's_sign": {"agree": 3, "disagree": 0}, "on_each_pair's_order": {"agree": 2, "disagree": 0, "too_close_to_tell": 1}, "mean_difference": 0.397, "mean_absolute_difference_as_percent_of_the_mean_size": 44.9, "mean_absolute_difference_in_changes_between_members_as_percent_of_their_mean_size": 33.3}}}, {"quantity": "the adsorption energy, in eV", "methods_and_checks": ["Plane-wave PAW DFT on slabs in the DFT code, with no zero-point terms. A learned potential proposed the structures, r²SCAN+rVV10 converged them, and any other method is a single point on those. This sort of step missed our check against measurements. Against 3 measured activation energies of hydrides' and HCl's sticking on Si(001) and Ge(001), with zero-point terms added and the lowest of our mechanisms for each, r²SCAN+rVV10 was off by 0.33 eV on average (98% of their mean size), and too low in each. On the same structures the error was 0.26 eV (77%) in HSE06-D3(BJ), 0.21 eV (62%) in rev-vdW-DF2, 0.19 eV (57%) in RPBE. An apparent activation energy of sticking is only a rough measure of the saddle's energy from the gas. RPBE has no dispersion term, so can put a state that dispersion binds, as it does a large adsorbed molecule, far too high. The methods' agreement is therefore also counted without it."], "members": [{"member": "at two neighbouring rebonded atoms at a step's foot (bare Ge and bare Ge)", "r²SCAN+rVV10": -0.95, "HSE06-D3(BJ)": -1.1, "rev-vdW-DF2": -1.0, "RPBE": -0.58}, {"member": "at two neighbouring rebonded atoms at a step's foot (bare Si and bare Ge)", "r²SCAN+rVV10": -1.16, "HSE06-D3(BJ)": -1.32, "rev-vdW-DF2": -1.24, "RPBE": -0.82}, {"member": "at two neighbouring rebonded atoms at a step's foot (bare Si and bare Si)", "r²SCAN+rVV10": -0.96, "HSE06-D3(BJ)": -1.12, "rev-vdW-DF2": -1.06, "RPBE": -0.63}], "agreement": {"margin": 0.03, "all methods but RPBE": {"on_each_member's_sign": {"agree": 3, "disagree": 0}, "on_each_pair's_order": {"agree": 2, "disagree": 0, "too_close_to_tell": 1}}, "all methods": {"on_each_member's_sign": {"agree": 3, "disagree": 0}, "on_each_pair's_order": {"agree": 2, "disagree": 0, "too_close_to_tell": 1}}, "HSE06-D3(BJ) against r²SCAN+rVV10": {"on_each_member's_sign": {"agree": 3, "disagree": 0}, "on_each_pair's_order": {"agree": 2, "disagree": 0, "too_close_to_tell": 1}, "mean_difference": -0.157, "mean_absolute_difference_as_percent_of_the_mean_size": 15.3, "mean_absolute_difference_in_changes_between_members_as_percent_of_their_mean_size": 4.8}, "rev-vdW-DF2 against r²SCAN+rVV10": {"on_each_member's_sign": {"agree": 3, "disagree": 0}, "on_each_pair's_order": {"agree": 2, "disagree": 0, "too_close_to_tell": 1}, "mean_difference": -0.0767, "mean_absolute_difference_as_percent_of_the_mean_size": 7.5, "mean_absolute_difference_in_changes_between_members_as_percent_of_their_mean_size": 23.8}, "RPBE against r²SCAN+rVV10": {"on_each_member's_sign": {"agree": 3, "disagree": 0}, "on_each_pair's_order": {"agree": 2, "disagree": 0, "too_close_to_tell": 1}, "mean_difference": 0.347, "mean_absolute_difference_as_percent_of_the_mean_size": 33.9, "mean_absolute_difference_in_changes_between_members_as_percent_of_their_mean_size": 19.0}}}, {"quantity": "the reaction energy, in eV", "methods_and_checks": ["Plane-wave PAW DFT on slabs in the DFT code, with no zero-point terms. A learned potential proposed the structures, r²SCAN+rVV10 converged them, and any other method is a single point on those. This sort of step missed our check against measurements. Against 3 measured activation energies of hydrides' and HCl's sticking on Si(001) and Ge(001), with zero-point terms added and the lowest of our mechanisms for each, r²SCAN+rVV10 was off by 0.33 eV on average (98% of their mean size), and too low in each. On the same structures the error was 0.26 eV (77%) in HSE06-D3(BJ), 0.21 eV (62%) in rev-vdW-DF2, 0.19 eV (57%) in RPBE. An apparent activation energy of sticking is only a rough measure of the saddle's energy from the gas. RPBE has no dispersion term, so can put a state that dispersion binds, as it does a large adsorbed molecule, far too high. The methods' agreement is therefore also counted without it."], "members": [{"member": "at two neighbouring rebonded atoms at a step's foot (bare Ge and bare Ge)", "r²SCAN+rVV10": -1.99, "HSE06-D3(BJ)": -2.11, "rev-vdW-DF2": -1.85, "RPBE": -1.48}, {"member": "at two neighbouring rebonded atoms at a step's foot (bare Si and bare Ge)", "r²SCAN+rVV10": -2.27, "HSE06-D3(BJ)": -2.38, "rev-vdW-DF2": -2.18, "RPBE": -1.79}, {"member": "at two neighbouring rebonded atoms at a step's foot (bare Si and bare Si)", "r²SCAN+rVV10": -2.59, "HSE06-D3(BJ)": -2.68, "rev-vdW-DF2": -2.56, "RPBE": -2.18}], "agreement": {"margin": 0.03, "all methods but RPBE": {"on_each_member's_sign": {"agree": 3, "disagree": 0}, "on_each_pair's_order": {"agree": 3, "disagree": 0}}, "all methods": {"on_each_member's_sign": {"agree": 3, "disagree": 0}, "on_each_pair's_order": {"agree": 3, "disagree": 0}}, "HSE06-D3(BJ) against r²SCAN+rVV10": {"on_each_member's_sign": {"agree": 3, "disagree": 0}, "on_each_pair's_order": {"agree": 3, "disagree": 0}, "mean_difference": -0.107, "mean_absolute_difference_as_percent_of_the_mean_size": 4.7, "mean_absolute_difference_in_changes_between_members_as_percent_of_their_mean_size": 5.0}, "rev-vdW-DF2 against r²SCAN+rVV10": {"on_each_member's_sign": {"agree": 3, "disagree": 0}, "on_each_pair's_order": {"agree": 3, "disagree": 0}, "mean_difference": 0.0867, "mean_absolute_difference_as_percent_of_the_mean_size": 3.8, "mean_absolute_difference_in_changes_between_members_as_percent_of_their_mean_size": 18.3}, "RPBE against r²SCAN+rVV10": {"on_each_member's_sign": {"agree": 3, "disagree": 0}, "on_each_pair's_order": {"agree": 3, "disagree": 0}, "mean_difference": 0.467, "mean_absolute_difference_as_percent_of_the_mean_size": 20.4, "mean_absolute_difference_in_changes_between_members_as_percent_of_their_mean_size": 16.7}}}]}